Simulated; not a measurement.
{"formula": "SrCa2SnN", "space_group": "P4/mmm", "property": "magnetic ground state among collinear orders", "method": {"name": "r²SCAN+rVV10", "program": "dft", "known_error": "On metals with no moment on V to Ni or in an f shell in our tests, it told rightly whether a magnet has a net moment or is an antiferromagnet in 4 of 7, gave moments to 7 of 18 that have no magnetic order, and made weak magnets' moments several times too large. Its competing phases and elements may have used any of our builds. Put on one zero, their energies agreed within 0.13 meV per atom in nine of ten, but about one magnetic run in fifty ended in another state."}, "notes": ["The moments are spins alone, and a site's is that within a sphere whose radius is about 0.4 of its atom's shortest bond.", "The values with spin–orbit coupling rest on a further run, with no atom moved and the spins started along c. All the others leave it out."], "caution": "Some of these results are doubtful; see the notes after them.", "values": {"magnetic_order": "ferromagnetic", "kind_of_order_is_decided_in_this_method": false, "net_moment_μB_per_formula_unit": 0.19, "magnetisation_T": 0.018, "site_moments_μB": {"Sn": 0.09}, "spin_polarisation_at_fermi_level_percent": -16, "with_spin_orbit": {"net_spin_moment_μB_per_formula_unit": 0.33}, "without_it_on_the_same_k_points": {"net_spin_moment_μB_per_formula_unit": 0.3}, "list_of_orders": [{"order": "parallel spins", "energy_meV_per_magnetic_atom": 0}, {"order": "no moments", "energy_meV_per_magnetic_atom": 1.7}]}, "structure": {"cell": {"a": 4.879, "c": 5.219}, "sites": [["Sr", "1a", 0, 0, 0], ["Ca", "2e", 0, 0.5, 0.5], ["Sn", "1c", 0.5, 0.5, 0], ["N", "1b", 0, 0, 0.5]], "relaxed_in": "r²SCAN+rVV10", "starting_structure": "a calculated one from the Alexandria database"}, "ground_state": {"method": "r²SCAN+rVV10", "program": "dft", "energy_above_hull_meV_per_atom": 27}, "notes_on_the_results": {"notes": ["By their coarse meshes of k-points, the list's energies can be several meV off.", "The polarisation is averaged over about 0.1 eV, and is negative since it favours the minority spin.", "The magnetic order is undecided, since the lowest states are too close to rank with confidence. The values are for one of them. DFT often gives a metal weak moments that the real one lacks, so this one's may not be real.", "No state is clearly lower than this one, of those found from six collinear starts. The list's distances and energies, per Sn, are from rougher runs with fewer k-points, on the structure relaxed from parallel spins. With the full k-points, and relaxed only where that promised a gain, the best other state lies 0.2 meV per Sn higher. One rougher run, whose opposed spins are slight within the atomic spheres, ended 0.7 meV per Sn below parallel spins, and isn't counted among the other states.", "Its states at the Fermi level have no value with spin–orbit coupling, since the ground state and the further runs with it and without it don't all have the same net moment, which may or may not be the coupling's doing."]}}